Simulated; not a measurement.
{"formula": "La2Ir3Ga", "space_group": "R-3m", "property": "Bader charges", "method": {"name": "r²SCAN, with Bader's analysis of the density", "program": "our DFT code", "known_error": "In our tests on over 100 crystals, our DFT code's and VASP's mean charges of an element differed by 0.01 e in the median, and by about 0.3 e at most, in perchlorates, where our DFT code's match a calculation with all the electrons."}, "notes": ["A Bader charge is not an oxidation state: in a salt it's usually smaller, and in an alloy it also counts how the atoms share the space.", "Our own script averages the atoms' charges, and gives any maximum of the density on a bond between two like atoms of a non-metal or metalloid to those atoms.", "Electrons between the atoms, as in an electride, count as an atom's unless the density has a maximum there.", "The values leave out spin–orbit coupling."], "structure": {"cell": {"a": 5.704, "c": 12.233}, "sites": [["La", "6c", 0, 0, 0.3715], ["Ir", "9d", 0.5, 0, 0.5], ["Ga", "3a", 0, 0, 0]], "relaxed_in": "r²SCAN", "starting_structure": "a calculated one from the Alexandria database"}, "values": {"mean_charges_e": {"La": 1.41, "Ir": -1.05, "Ga": 0.33}, "mean_basin_volumes_Å3": {"La": 19.1, "Ir": 21.1, "Ga": 13.3}}, "ground_state": {"method": "r²SCAN", "program": "our DFT code", "energy_above_hull_meV_per_atom": 16, "magnetic_order": "none"}, "run_times": {"this_property": ["Our DFT code, r²SCAN single point with Bader charges (6 atoms, 784 k-points): 18 s on 4 vCPUs (AMD EPYC)."]}}